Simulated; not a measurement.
{"formula": "VWIr6", "space_group": "P-6m2", "property": "Mössbauer parameters", "of": {"nucleus": "193Ir"}, "method": {"name": "r²SCAN", "program": "dft", "known_error": "These runs use's own PAW data, which differ from the ground state's."}, "notes": ["Spin–orbit coupling is left out, which can move the gradients at and beside W and Ir. In our tests it moved some heavy elements' by next to nothing, and Bi's in Bi₂Se₃ by over half."], "structure": {"cell": {"a": 5.47, "c": 4.361}, "sites": [["V", "1a", 0, 0, 0], ["W", "1d", "1/3", "2/3", 0.5], ["Ir", "3j", 0.5007, 0.4993, 0], ["Ir", "3k", 0.8343, 0.1657, 0.5]], "relaxed_in": "r²SCAN", "starting_structure": "a calculated one from the Open Quantum Materials Database"}, "values": {"sites": {"Ir1": {"isomer_shift_mm_per_s": 0.55, "quadrupole_splitting_mm_per_s": -1.27, "Vzz_1e21_V_per_m2": -8.09, "asymmetry": 0.37, "Vzz_axis": "along c"}, "Ir2": {"isomer_shift_mm_per_s": 0.54, "quadrupole_splitting_mm_per_s": -0.7, "Vzz_1e21_V_per_m2": -4.55, "asymmetry": 0.0, "Vzz_axis": "along c"}}, "mean_isomer_shift_mm_per_s": 0.54}, "ground_state": {"method": "r²SCAN", "program": "dft", "energy_above_hull_meV_per_atom": 0, "magnetic_order": "none"}, "notes_on_the_results": {"notes": ["The parameters are for atoms at rest. Velocities are for the γ ray of 73 keV. The splitting has the sign of eQVzz, for the ground level's tabulated quadrupole moment Q of +751 mb (Stone, IAEA, INDC(NDS)-0833, 2021). A site's number counts its element's sites in the structure's order.", "By Löwdin's projections in the DFT code, Ir1's d orbitals hold 7.87 electrons, and dxy + dx²−y² − (dxz + dyz)/2 − dz² is +0.05, with z along the axis of Vzz; Ir2's d orbitals hold 7.88 electrons, and dxy + dx²−y² − (dxz + dyz)/2 − dz² is −0.01, with z along the axis of Vzz. These counts move charge from anions to cations, so they compare only between sites with like neighbours, and to about 0.03 electron. A positive imbalance makes Vzz more positive, but uneven p orbitals, which aren't counted, often outweigh it.", "The isomer shift is against Ir metal, from the density at the nucleus by a straight line that is fitted to the measured shifts of 7 sites. So few sites make the known error itself unsure, and five of them are complex ions, which we calculated in salts of our own choice."]}, "run_times": {"this_property": ["r²SCAN single point with electric field gradients (8 atoms, 4,275 k-points): 63 s on 4 vCPUs (Intel Xeon).", "r²SCAN single point with electric field gradients on a coarser k-mesh as a check (8 atoms, 2,160 k-points): 48 s on 4 vCPUs (Intel Xeon).", "r²SCAN single point (8 atoms, 972 k-points): 34 s on 4 vCPUs (AMD EPYC).", "Together these used 9.7 vCPU-minutes."]}}